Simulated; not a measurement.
{"formula": "Pt3SnBi5", "space_group": "P2/m", "property": "Bader charges", "method": {"name": "r²SCAN+rVV10, with Bader's analysis of the density", "program": "our DFT code", "known_error": "In our tests on over 100 crystals, our DFT code's and VASP's mean charges of an element differed by 0.01 e in the median, and by about 0.3 e at most, in perchlorates, where our DFT code's match a calculation with all the electrons."}, "notes": ["Sites are numbered by element in the order of the structure's list, and are given only where an element's atoms differ by 0.05 e or more.", "A Bader charge is not an oxidation state: in a salt it's usually smaller, and in an alloy it also counts how the atoms share the space.", "Our own script averages the atoms' charges, and gives any maximum of the density on a bond between two like atoms of a non-metal or metalloid to those atoms.", "Electrons between the atoms, as in an electride, count as an atom's unless the density has a maximum there.", "The values leave out spin–orbit coupling."], "structure": {"cell": {"a": 6.794, "b": 4.082, "c": 16.766, "beta": 90.36}, "sites": [["Pt", "1a", 0, 0, 0], ["Pt", "1h", 0.5, 0.5, 0.5], ["Pt", "2m", 0.0055, 0, 0.6668], ["Pt", "2n", 0.4932, 0.5, 0.829], ["Sn", "2m", 0.3563, 0, 0.7386], ["Bi", "2m", 0.3653, 0, 0.0723], ["Bi", "2m", 0.3703, 0, 0.4007], ["Bi", "2n", 0.1339, 0.5, 0.903], ["Bi", "2n", 0.1398, 0.5, 0.5712], ["Bi", "2n", 0.1415, 0.5, 0.24]], "relaxed_in": "r²SCAN+rVV10", "starting_structure": "a calculated one from the Alexandria database"}, "values": {"mean_charges_e": {"Pt": -0.92, "Sn": 0.66, "Bi": 0.42}, "charges_of_unlike_sites_e": {"Pt1": -0.87, "Pt2": -0.87, "Pt3": -0.93, "Pt4": -0.98, "Bi1": 0.41, "Bi2": 0.35, "Bi3": 0.45, "Bi4": 0.47, "Bi5": 0.44}, "mean_basin_volumes_Å3": {"Pt": 24.4, "Sn": 23.1, "Bi": 27.2}}, "ground_state": {"method": "r²SCAN+rVV10", "program": "our DFT code", "energy_above_hull_meV_per_atom": 16, "magnetic_order": "none"}, "run_times": {"this_property": ["Our DFT code, r²SCAN+rVV10 single point with Bader charges (18 atoms, 192 k-points): 43 s on 16 vCPUs (Intel Xeon)."]}}